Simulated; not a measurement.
{"formula": "LiYF4", "space_group": "I4_1/a", "property": "sound speeds, the Debye temperature, and rough estimates of the thermal conductivity", "method": {"name": "Christoffel's equation for sound, starting from the crystal as relaxed in vdW-DF3-opt2", "program": "VASP 6.6.1", "run_in": "vdW-DF3-opt2", "by_quantity": ["Debye temperature, longitudinal speed of sound, transverse speed of sound: vdW-DF3-opt2, from the elastic constants"], "in_general": "The elastic constants, from strained cells in the ground state's own method, give the speeds and the Debye temperature. Cahill's model gives the conductivity of a glass, and Slack's formula a rough one for the crystal, with no scattering calculated and the anharmonicity guessed from Poisson's ratio. In our test on 51 measured crystals, with r²SCAN's elastic constants, Slack's was typically off by a factor of 2.6, either way. The ground state's own program gives the stresses. Our own scripts fit the elastic constants to them, and apply the published formulas.", "as_run": ["These runs relaxed the crystal again, and strained it, with the PAW file Y_sv."]}, "structure": {"origin_choice": 2, "cell": {"a": 5.169, "c": 10.744}, "sites": [["Li", "4a", 0, 0.25, 0.125], ["Y", "4b", 0, 0.25, 0.625], ["F", "16f", 0.1644, 0.0304, 0.794]], "relaxed_in": "vdW-DF3-opt2", "starting_structure": "a measured one from the Crystallography Open Database"}, "values": {"longitudinal_sound_speed_of_a_polycrystal_in_km/s": 5.7, "shear_sound_speed_of_a_polycrystal_in_km/s": 2.89, "Debye_mean_of_the_sound_speeds_in_km/s": 3.21, "highest_sound_speed_in_any_direction_in_km/s": 6.42, "lowest_sound_speed_in_any_direction_in_km/s": 1.98, "acoustic_impedance_of_a_polycrystal_in_MRayl": 22.6, "Debye_temperature_from_the_elastic_constants_in_K": 418, "least_lattice_thermal_conductivity_at_300_K_by_Cahill's_model_in_W/(m_K)": 1.05, "lattice_thermal_conductivity_at_300_K_by_Slack's_formula_in_W/(m_K)": 2.4}, "notes_on_the_results": {"notes": ["Sound, from the elastic constants by VASP's vdW-DF3-opt2: in a polycrystal 5.70 km/s lengthwise and 2.89 in shear, from a bulk modulus of 84.9 GPa, a shear modulus of 33.1 GPa and a density of 3.98 g/cm³. Its acoustic impedance is 22.6 MRayl.", "The three waves' speeds in km/s are 5.59, 3.14 and 2.36 along a; 6.42, 3.14 and 3.14 along c. Over all directions they range from 1.98 to 6.42.", "Debye temperature: 418 K, from a mean speed of 3.21 km/s, which is over the single crystal's directions and weights the slowest waves most.", "Cahill's model gives 1.05 W/(m K) at 300 K for the conductivity that its lattice would have as a glass, which is roughly the least that it could have.", "Slack's formula gives 2.4 W/(m K) at 300 K, for 12 atoms in the primitive cell and a Grüneisen parameter of 1.96, which is only guessed from Poisson's ratio, 0.33. No scattering of phonons was calculated.", "These runs relaxed the crystal again, and strained it, with the PAW file Y_sv. The structure given here is from a relaxation with Y_sv_GW, and its volume is within 0.1% of theirs."]}, "run_times": {"this_calculation": ["VASP, vdW-DF3-opt2 single point for the elastic constants, 2 runs (12 atoms): 39 s (32 k-points, spin-polarised, light settings) and 49 s (128 k-points) on 16 vCPUs (AMD EPYC).", "VASP, vdW-DF3-opt2 relaxation for the elastic constants (12 atoms, 32 k-points, 3 steps): 90 s on 16 vCPUs (AMD EPYC).", "The learned potential PET-OMat, finite-difference Hessian to precondition DFT's relaxation for the elastic constants, 5 runs (12 atoms): 13 to 18 s each on 4 vCPUs (AMD EPYC), summing to 76 s.", "VASP, vdW-DF3-opt2 relaxation in a fixed cell for the elastic constants, 5 runs (12 atoms, 128 k-points): from 91 s (2 steps) to 7.5 min (3 steps) on 16 vCPUs, summing to 21 min.", "Together these used 6.4 vCPU-hours."]}}